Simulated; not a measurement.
{"material": "amorphous SiO₂/largely crystalline HfO₂ with an oxide layer of 50% Sr and 50% Y", "family": "dipole layers between amorphous silica and largely crystalline hafnia", "design": {"dopant": "Sr", "codopant": "Y", "share": 50}, "added_cations_1e14_per_cm2": {"Sr": 3.63, "Y": 3.63}, "method": "Learned potentials made this structure. NEP89 quenched the two films, and PET-MAD relaxed them, and then, with every mass set to 25 u, melted the middle of the stack at 5000 K, held it at 3200 K for 4.5 ps, cooled it to 1400 K in 9 ps and then to 100 K, and relaxed it. r²SCAN at 500 eV (PAW, Γ point, dipole correction) then relaxed it for up to 12 steps, towards 0.12 eV/Å. Atoms tagged 0 stayed where the potentials put them, and those tagged 2 moved as one body. The undoped stacks' and crystalline oxides' values were calculated beforehand in the DFT code, with the same PAW files. A threshold shift is the vacuum step of a blank, which is the same stack with a layer of HfO₂, less this stack's.", "check_against_measurements": "This method missed its check: for six elements, differences between mean shifts were 0.32 V off, where 0.25 was allowed and predicting no change gives 0.44. That supports a large change's direction, and not its size. The other quantities are unchecked. Measured with Sr alone, in other stacks: the most negative of five caps of unknown dose (Kirsch et al., Applied Physics Letters, 2008), whose shifts were 0.25 to 0.6 V in size (Sivasubramani et al., VLSI Symposium 2007). Measured with Y alone, in other stacks: −0.14 V for 0.1 nm of its oxide, and −0.22 V for 0.7 nm (Zheng et al., IEEE Transactions on Electron Devices, 2022).", "limits": "There is no silicon channel, gate metal or fixed charge, and the layer was put at the interface by hand. The potentials have no explicit long-range electrostatics. PET-MAD's energies favour large dipoles more than r²SCAN's do, so it probably exaggerates differences between layers. The slab's free faces can set its gap. The melt's height is fixed by an assumed volume for each oxide, which the added thickness mostly repeats.", "note": "This is one small glass. Its step scatters from glass to glass by 0.6 to 1.2 V, depending on the layer, so only the mean of many is a prediction. A state's shares are as the DFT code divides it among the atoms, and another division would give other shares.", "zero_of_the_shifts": "The blank only adds HfO₂ to HfO₂, which should shift nothing, yet its vacuum step lies 0.26 ± 0.05 V from that of the stack with no layer, for an unknown cause. So the zero of these shifts is unsure by about that much, and those from the blank were mostly more negative than the measured ones.", "threshold_shift_of_all_cells_V": {"mean": -0.611, "standard_error": 0.078, "cells": 128, "mean_from_the_stack_with_no_layer": -0.346}, "r2SCAN": {"vacuum_step_hafnia_less_silica_eV": -1.099, "slab_gap_eV": 4.345, "highest_filled_state_shares": {"Si": 0.0, "O": 0.94, "Hf": 0.05, "Sr": 0.0, "Y": 0.01}, "lowest_empty_state_shares": {"Si": 0.0, "O": 0.42, "Hf": 0.55, "Sr": 0.01, "Y": 0.02}, "threshold_shift_V": -0.441, "largest_force_left_eV_per_angstrom": 0.505, "dopants": {"Sr": {"effective_coordination_number": 6.21, "oxygen_bond_angstrom": 2.574, "share_of_its_oxygens_on_Si": 0.43, "share_of_its_oxygens_on_Hf": 0.67}, "Y": {"effective_coordination_number": 5.2, "oxygen_bond_angstrom": 2.254, "share_of_its_oxygens_on_Si": 0.7, "share_of_its_oxygens_on_Hf": 0.35}}, "Si_O_Si_bridges": 41, "oxygens_on_one_Si": 14, "O_O_bonds": 0}, "structure_from_the_learned_potentials": {"cell_angstrom": [10.5, 10.5, 29.0], "elements": "Si O Si O O O O Si Si Si O Si Si O O O O O Si O O O Si Si O O Si O O Si Si O Si O O O O O Si O O Si O O O O O Si Si O O O O Si Si O O O O O O Si Si O O O O Si O Si O O O Hf Hf O Hf Hf O Hf Hf O O O O O O O O O Hf Hf Hf O O O O O O O Hf Hf Hf Hf O O O O Hf O O O Hf O O Hf O O O O O Hf O O O O O Hf O O O O Hf O Hf Hf Hf Hf O O O O O Hf O Sr O Sr O O Y O O Y Y O O O Sr O Sr Y", "tags": "111110010000110110011101010101100001001110000101001011000001110010111011222111211211211111222111121211121212111112122212112122121112111112111221111111111111111111", "positions_angstrom": [[6.409, 6.776, 9.667], [0.116, 9.073, 12.294], [1.658, 4.284, 10.473], [5.626, 10.458, 15.006], [7.57, 0.785, 10.003], [4.228, 0.771, 5.983], [3.615, 0.023, 8.337], [0.333, 6.748, 10.067], [8.544, 1.323, 6.098], [1.654, 8.799, 6.603], [7.317, 7.693, 6.08], [6.32, 3.353, 6.135], [6.791, 5.653, 12.446], [7.454, 3.265, 9.933], [10.498, 6.438, 8.524], [6.735, 5.705, 10.835], [9.457, 7.439, 10.626], [3.289, 8.769, 6.434], [4.272, 9.977, 6.952], [6.706, 8.236, 10.35], [0.718, 1.056, 12.689], [6.727, 7.275, 12.86], [1.027, 1.058, 5.814], [5.974, 3.111, 9.214], [3.034, 5.487, 8.0], [4.998, 2.445, 10.309], [7.544, 6.204, 6.722], [1.631, 7.609, 10.384], [8.376, 9.32, 7.963], [4.709, 10.337, 13.595], [8.156, 2.106, 10.853], [3.107, 3.1, 7.109], [0.102, 6.146, 6.944], [7.594, 2.522, 5.55], [7.888, 10.376, 5.683], [9.819, 2.154, 10.666], [9.104, 5.886, 6.415], [1.35, 9.315, 8.145], [2.246, 5.669, 14.526], [9.7, 10.036, 9.898], [0.495, 5.304, 10.841], [2.081, 4.222, 7.644], [1.308, 1.248, 7.42], [0.946, 4.78, 6.637], [2.177, 1.953, 5.036], [1.78, 2.991, 11.446], [8.712, 1.345, 7.743], [6.76, 8.64, 11.93], [7.343, 9.203, 6.683], [6.665, 4.953, 6.142], [3.547, 9.245, 13.843], [1.139, 9.95, 5.556], [5.665, 9.699, 12.416], [4.043, 5.498, 9.248], [8.544, 0.18, 8.867], [5.803, 9.532, 7.075], [6.145, 2.661, 7.613], [0.892, 7.412, 6.294], [7.179, 6.339, 8.301], [8.12, 5.008, 13.064], [1.405, 3.686, 9.001], [0.782, 1.634, 11.207], [2.012, 0.276, 8.531], [4.918, 3.121, 5.298], [3.195, 4.911, 10.561], [10.025, 1.533, 5.454], [1.641, 0.782, 10.053], [9.533, 8.976, 11.112], [5.288, 4.56, 8.935], [3.613, 2.255, 5.809], [4.768, 6.915, 9.486], [8.222, 9.364, 12.05], [2.135, 9.681, 22.115], [9.141, 8.01, 23.246], [0.402, 5.573, 21.637], [0.331, 6.368, 19.62], [9.273, 2.634, 20.986], [9.578, 2.24, 17.1], [9.151, 4.584, 22.143], [3.732, 4.177, 18.551], [7.147, 4.13, 18.361], [7.392, 6.765, 23.374], [3.618, 0.779, 16.687], [7.396, 2.727, 16.851], [5.64, 1.618, 22.82], [0.542, 0.797, 17.355], [8.578, 10.406, 17.061], [4.068, 3.575, 16.666], [7.217, 1.021, 20.773], [2.386, 2.788, 19.014], [3.882, 0.282, 22.653], [7.384, 0.282, 22.664], [5.639, 8.018, 23.239], [3.94, 6.035, 19.705], [3.902, 1.22, 20.835], [7.206, 8.598, 19.304], [3.95, 8.425, 18.938], [3.894, 9.204, 23.956], [6.249, 0.283, 17.774], [9.142, 1.614, 22.836], [10.435, 9.417, 17.054], [7.871, 0.057, 19.044], [5.643, 7.3, 18.923], [3.902, 5.577, 21.636], [7.394, 3.633, 20.445], [2.141, 1.618, 22.818], [7.487, 6.058, 19.589], [2.13, 7.111, 21.439], [4.974, 4.741, 15.174], [5.597, 5.374, 18.01], [8.94, 1.864, 19.072], [5.887, 7.956, 16.973], [2.093, 2.729, 21.06], [5.652, 4.59, 22.133], [1.568, 8.6, 17.972], [0.381, 0.28, 22.663], [5.632, 7.11, 21.433], [3.892, 6.763, 23.376], [0.854, 5.794, 15.451], [0.387, 9.2, 23.964], [8.219, 8.944, 14.881], [6.895, 9.472, 16.218], [7.381, 9.203, 23.964], [3.938, 3.734, 20.666], [2.151, 4.588, 22.134], [0.392, 6.759, 23.382], [5.467, 2.791, 18.771], [7.407, 5.574, 21.635], [0.366, 3.773, 20.564], [4.024, 1.221, 13.164], [1.937, 6.579, 13.251], [5.641, 9.683, 22.104], [5.284, 1.822, 16.708], [6.855, 5.14, 15.45], [0.358, 5.314, 17.361], [9.039, 7.488, 19.336], [5.596, 2.603, 21.033], [2.138, 8.013, 23.244], [9.106, 4.388, 17.894], [5.558, 2.748, 14.844], [0.467, 1.273, 20.878], [9.145, 7.107, 21.438], [9.135, 9.677, 22.118], [2.299, 7.266, 19.293], [3.558, 6.261, 15.364], [2.569, 0.365, 18.818], [0.632, 3.452, 16.713], [8.817, 6.656, 14.772], [9.354, 1.875, 15.086], [2.25, 5.645, 18.01], [7.666, 3.176, 14.345], [0.545, 9.513, 15.203], [7.819, 2.03, 12.422], [4.142, 3.103, 12.17], [2.14, 8.402, 12.318], [2.862, 4.175, 14.117], [9.614, 9.382, 19.188], [9.591, 7.202, 17.352], [3.466, 8.634, 16.192], [5.471, 4.824, 13.014], [1.988, 1.96, 15.208], [9.604, 10.466, 13.842]]}, "structure_after_r2SCAN": {"cell_angstrom": [10.5, 10.5, 29.0], "elements": "Si O Si O O O O Si Si Si O Si Si O O O O O Si O O O Si Si O O Si O O Si Si O Si O O O O O Si O O Si O O O O O Si Si O O O O Si Si O O O O O O Si Si O O O O Si O Si O O O Hf Hf O Hf Hf O Hf Hf O O O O O O O O O Hf Hf Hf O O O O O O O Hf Hf Hf Hf O O O O Hf O O O Hf O O Hf O O O O O Hf O O O O O Hf O O O O Hf O Hf Hf Hf Hf O O O O O Hf O Sr O Sr O O Y O O Y Y O O O Sr O Sr Y", "tags": "111110010000110110011101010101100001001110000101001011000001110010111011222111211211211111222111121211121212111112122212112122121112111112111221111111111111111111", "positions_angstrom": [[6.392, 6.838, 9.623], [-0.028, 8.977, 12.256], [1.69, 4.306, 10.502], [5.78, 10.632, 14.646], [7.593, 0.836, 9.982], [4.228, 0.771, 5.983], [3.615, 0.023, 8.337], [0.321, 6.773, 10.056], [8.544, 1.323, 6.098], [1.654, 8.799, 6.603], [7.317, 7.693, 6.08], [6.32, 3.353, 6.135], [6.782, 5.975, 12.456], [7.556, 3.343, 9.821], [10.498, 6.438, 8.524], [6.738, 5.832, 10.841], [9.394, 7.422, 10.575], [3.289, 8.769, 6.434], [4.272, 9.977, 6.952], [6.676, 8.362, 10.146], [0.832, 0.893, 12.568], [6.536, 7.588, 12.683], [1.027, 1.058, 5.814], [6.028, 3.163, 9.202], [3.034, 5.487, 8.0], [5.126, 2.542, 10.371], [7.544, 6.204, 6.722], [1.563, 7.718, 10.34], [8.376, 9.32, 7.963], [4.735, 10.504, 13.34], [8.208, 2.18, 10.765], [3.107, 3.1, 7.109], [0.102, 6.146, 6.944], [7.594, 2.522, 5.55], [7.888, 10.376, 5.683], [9.874, 2.149, 10.626], [9.104, 5.886, 6.415], [1.35, 9.315, 8.145], [2.317, 5.771, 14.236], [9.748, 10.05, 9.831], [0.548, 5.362, 10.879], [2.081, 4.222, 7.644], [1.308, 1.248, 7.42], [0.946, 4.78, 6.637], [2.177, 1.953, 5.036], [1.766, 3.002, 11.45], [8.712, 1.345, 7.743], [6.668, 8.871, 11.691], [7.343, 9.203, 6.683], [6.665, 4.953, 6.142], [3.666, 9.336, 13.59], [1.139, 9.95, 5.556], [5.61, 10.009, 12.047], [4.054, 5.509, 9.234], [8.544, 0.18, 8.867], [5.803, 9.532, 7.075], [6.145, 2.661, 7.613], [0.892, 7.412, 6.294], [7.179, 6.339, 8.301], [8.138, 5.397, 13.092], [1.421, 3.722, 9.022], [0.841, 1.646, 11.163], [2.012, 0.276, 8.531], [4.918, 3.121, 5.298], [3.226, 4.933, 10.561], [10.025, 1.533, 5.454], [1.691, 0.764, 10.046], [9.474, 8.977, 11.003], [5.315, 4.598, 8.909], [3.613, 2.255, 5.809], [4.749, 6.943, 9.453], [8.161, 9.501, 11.841], [2.104, 9.629, 21.674], [9.11, 7.958, 22.805], [0.371, 5.521, 21.196], [0.288, 6.314, 19.198], [9.228, 2.605, 20.562], [9.645, 2.19, 16.81], [9.12, 4.532, 21.702], [3.656, 4.1, 18.149], [7.121, 4.203, 17.69], [7.361, 6.713, 22.932], [3.657, 0.721, 16.283], [7.467, 2.56, 16.47], [5.609, 1.566, 22.379], [0.577, 0.717, 16.946], [8.578, 10.35, 16.663], [3.959, 3.469, 16.248], [7.154, 0.958, 20.337], [2.35, 2.681, 18.596], [3.852, 0.23, 22.212], [7.353, 0.23, 22.223], [5.608, 7.966, 22.798], [3.928, 5.992, 19.282], [3.883, 1.164, 20.401], [7.155, 8.538, 18.82], [3.908, 8.392, 18.544], [3.863, 9.152, 23.515], [6.228, 0.233, 17.375], [9.111, 1.562, 22.395], [10.413, 9.336, 16.727], [7.825, 0.006, 18.639], [5.573, 7.264, 18.454], [3.871, 5.524, 21.195], [7.385, 3.579, 20.049], [2.11, 1.566, 22.377], [7.353, 5.997, 19.082], [2.1, 7.059, 20.998], [5.06, 4.9, 15.229], [5.328, 5.389, 17.395], [8.974, 1.724, 18.713], [5.794, 7.93, 16.513], [2.056, 2.664, 20.64], [5.621, 4.538, 21.692], [1.546, 8.562, 17.619], [0.35, 0.228, 22.222], [5.601, 7.058, 20.992], [3.861, 6.711, 22.935], [0.917, 5.746, 15.13], [0.356, 9.148, 23.523], [8.244, 8.919, 14.516], [6.907, 9.405, 15.822], [7.35, 9.151, 23.523], [3.906, 3.676, 20.23], [2.12, 4.536, 21.693], [0.361, 6.707, 22.942], [5.476, 2.843, 18.286], [7.376, 5.522, 21.194], [0.342, 3.718, 20.136], [3.933, 1.358, 13.076], [1.974, 6.932, 13.165], [5.61, 9.631, 21.663], [5.313, 1.767, 16.285], [7.026, 4.971, 15.666], [0.296, 5.294, 17.011], [8.964, 7.422, 18.906], [5.603, 2.581, 20.588], [2.107, 7.961, 22.803], [9.137, 4.275, 17.651], [5.609, 2.958, 14.49], [0.46, 1.212, 20.455], [9.114, 7.055, 20.997], [9.104, 9.625, 21.677], [2.27, 7.196, 18.897], [3.573, 6.302, 15.172], [2.604, 0.281, 18.443], [0.647, 3.443, 16.396], [9.82, 7.121, 13.843], [9.462, 1.962, 14.777], [2.195, 5.566, 17.651], [7.786, 3.368, 14.209], [0.503, 9.277, 14.857], [7.87, 2.159, 12.328], [4.347, 3.288, 12.268], [2.109, 8.771, 12.138], [2.862, 4.322, 13.71], [9.564, 9.298, 18.807], [9.604, 7.178, 16.961], [3.397, 8.659, 15.862], [5.535, 5.151, 13.106], [2.014, 2.06, 14.883], [9.522, 10.574, 13.663]]}, "run_times": ["melt and quench of 2 cells with the learned potential PET-MAD, 64 runs (162 atoms): 1,998 to 7,492 s each on 4 vCPUs (AMD EPYC, Intel Xeon).", "r²SCAN relaxation, 128 runs (162 atoms): 122 to 1,138 s each on 16 vCPUs (AMD EPYC, Intel Xeon).", "HSE06 single point, 4 runs (162 atoms): 464 to 1,174 s each on 16 vCPUs (AMD EPYC, Intel Xeon)."]}